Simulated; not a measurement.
{"formula": "La12Co5Ru", "space_group": "C2/m", "property": "Bader charges", "method": {"name": "r²SCAN+rVV10, with Bader's analysis of the density", "program": "our DFT code", "known_error": "In our tests on over 100 crystals, our DFT code's and VASP's mean charges of an element differed by 0.01 e in the median, and by about 0.3 e at most, in perchlorates, where our DFT code's match a calculation with all the electrons."}, "notes": ["A Bader charge is not an oxidation state: in a salt it's usually smaller, and in an alloy it also counts how the atoms share the space.", "Our own script averages the atoms' charges, and gives any maximum of the density on a bond between two like atoms of a non-metal or metalloid to those atoms.", "Electrons between the atoms, as in an electride, count as an atom's unless the density has a maximum there.", "The remaining notes are on the crystal's structure and ground state.", "r²SCAN puts the magnetic metals Cr, Fe and Co too low in energy beside many of their compounds, so one that has been made can seem unstable, most of all where that element is among its competing phases."], "values": {"mean_charges_e": {"La": 0.78, "Co": -1.51, "Ru": -1.76}, "mean_basin_volumes_Å3": {"La": 32.0, "Co": 24.8, "Ru": 30.7}}, "structure": {"cell": {"a": 7.095, "b": 12.231, "c": 12.638, "beta": 100.67}, "sites": [["La", "4i", 0.1227, 0, 0.3826], ["La", "4i", 0.2965, 0, 0.8857], ["La", "8j", 0.1287, 0.3305, 0.3821], ["La", "8j", 0.2044, 0.1662, 0.1137], ["Co", "2a", 0, 0, 0], ["Co", "4g", 0, 0.3337, 0], ["Co", "4h", 0, 0.1668, 0.5], ["Ru", "2d", 0, 0.5, 0.5]], "relaxed_in": "r²SCAN+rVV10", "starting_structure": "a calculated one from the Alexandria database"}, "ground_state": {"method": "r²SCAN+rVV10", "program": "our DFT code", "energy_above_hull_meV_per_atom": 125, "magnetic_order": "none"}, "run_times": {"this_property": ["Our DFT code, r²SCAN+rVV10 single point with Bader charges (18 atoms, 168 k-points): 54 s on 16 vCPUs (AMD EPYC)."]}}